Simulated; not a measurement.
{"formula": "Sn2TeS3", "space_group": "C2/m", "property": "point defect", "of": {"defect": "Te on Sn's site", "site": ["Sn", "4g", 0, 0.2456, 0]}, "method": {"name": "HSE06 supercell at one k-point, with the atoms held where r²SCAN+rVV10 left them after a search in PBEsol, and corrected for its size", "program": "VASP 6.6.1, with our DFT code for the band gap and the permittivities, and pydefect 0.10.1 for the correction"}, "notes": ["Charges from +2 to 0 were calculated, in a supercell of 48 atoms whose images lie 11.8 Å apart. There, at one mean-value k-point, away from Γ, VASP relaxed eleven defect structures with PBEsol, and then, with r²SCAN+rVV10, the best at each charge that the defect held. A relaxation stops, often at its first step in the second functional, once it is predicted to gain under 4 meV more in the first or 8 meV in the second, and that gain is counted. One that runs out of steps may have up to 50 meV left. The size correction (after Kumagai and Oba) uses a static permittivity of 8 to 20 by axis. Of two sites it is on the one that is lowest at a charge of +2, by 0.20 eV in PBEsol. Its other charges were started only there, and on another site its levels may differ.", "VASP then ran HSE06 on one of the defect's structures and on the perfect cell, with the atoms held. Those are the states that were stable in r²SCAN or might become so, and the hybrid hasn't tested any other charge. The valence-band top is the perfect cell's highest level, moved by r²SCAN's step from its k-point to the true top, and the gap of 1.1 eV is HSE06's by our DFT code. These values leave out spin–orbit coupling, which hardly changes the ground state's gap.", "Only the nearest neighbours are listed, so longer bonds may be left out.", "The remaining notes are on the crystal's structure and ground state.", "Without spin–orbit coupling, a narrow gap in r²SCAN+rVV10 of a compound of Sb, Te, Hg or Tl can be too wide as well as too narrow."], "caution": "Some of these results are doubtful; see the notes after them.", "values": {"host_band_gap_eV": 1.06, "stable_charges": [0], "further_charges_may_be_stable": true, "transition_levels": []}, "structure": {"cell": {"a": 12.514, "b": 7.539, "c": 9.026, "beta": 133.59}, "sites": [["Sn", "4g", 0, 0.2456, 0], ["Sn", "4i", 0.2509, 0, 0.4963], ["Te", "4i", 0.4339, 0, 0.1658], ["S", "4i", 0.0287, 0, 0.8306], ["S", "8j", 0.2196, 0.2469, 0.6673]], "relaxed_in": "r²SCAN+rVV10", "starting_structure": "a calculated one from the Open Quantum Materials Database"}, "ground_state": {"method": "r²SCAN+rVV10", "program": "our DFT code", "energy_above_hull_meV_per_atom": 40, "magnetic_order": "none"}, "notes_on_the_results": {"notes": ["The defect is neutral at every Fermi level, with no level found in the gap. No positive state was found to be stable in the gap. No negative state was found to be stable in the gap.", "Counting from the valence-band top, the study from r²SCAN+rVV10's energies, in the same gap, has no level in the gap.", "At a charge of 0, it has 4 S at 2.66 to 2.71 Å and 2 Te at 2.94 Å, where Sn had 4 S at 2.58 to 2.61 Å and 2 Te at 2.88 Å.", "No run was made at a negative charge, since the search stops where PBEsol shows no level of the defect's own for more electrons, so such a state isn't ruled out.", "The remaining notes are on the crystal's structure and ground state.", "The crystal's relaxation moved far from the starting structure.", "The crystal's relaxation began in space group P-1 with 12 atoms in the primitive cell, and ended within 0.03 Å of the higher symmetry of space group C2/m."], "on_the_method": {"known_error": "This sort of defect wasn't checked systematically, but donors' levels deeper than 0.1 eV were 0.3 eV from measured ones on average, and anion vacancies' 0.5 eV."}}, "run_times": {"this_property": ["Our DFT code, r²SCAN single point (12 atoms, 36 k-points): 10 s on 4 vCPUs (AMD EPYC).", "Our DFT code, r²SCAN single point (12 atoms, 5×5×5 k-mesh): 8 s on 16 vCPUs (AMD EPYC).", "Our DFT code, r²SCAN single point with band energies, 2 runs (12 atoms, 80 k-points): 12 s (bands at 53 k-points) and 18 s (bands at 247 k-points) on 16 vCPUs (AMD EPYC).", "Our DFT code, r²SCAN single point with band energies (12 atoms, 4×4×4 k-mesh, bands at 4 k-points): 14 s on 4 vCPUs (AMD EPYC).", "Our DFT code, HSE06 single point with band energies (12 atoms, 4×4×4 k-mesh, bands at 4 k-points): 2.6 min on 32 vCPUs (Intel Xeon).", "Our DFT code, r²SCAN DFPT Γ-point phonons, permittivity and Born charges with their ground state (12 atoms, 80 k-points, further k-points of its own for the field's response): 73 s on 16 vCPUs (AMD EPYC).", "pydefect, finite-size charge corrections, 6 runs: 2 to 3 s each on 4 vCPUs (Intel Xeon), summing to 15 s.", "Its runs, timed or not, include those on the perfect crystal, and the semilocal search for the defect's structures."]}}